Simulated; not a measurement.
{"formula": "MgInTiS4", "space_group": "Imma", "property": "relaxed structure and formation energy", "method": {"name": "r²SCAN", "program": "dft", "known_error": "On compounds other than oxides and halides in our tests, it missed measured formation enthalpies by 0.06 eV per atom and volumes by 1.6% on average. Its competing phases and elements may have used any of our builds. Put on one zero, their energies agreed within 0.13 meV per atom in nine of ten, but about one magnetic run in fifty ended in another state."}, "notes": ["A learned potential took the relaxation's first steps, and DFT finished it. No distortion of lower symmetry was looked for, except any that an order of spins or orbitals brings, so the crystal may be unstable against one.", "The hull is built from a list of measured and predicted phases of these elements, in the same method. Most of those were relaxed by a learned potential and then loosely by DFT, which in a few left the potential's cell as it was.", "In our tests the cohesive energies of 22 transition metals missed by 0.4 eV per atom on average, and a compound carries its elements' errors in proportion.", "A label such as S1 counts that element's sites, in the structure's order.", "Our list of phases has no other structure of this formula, so none was compared.", "The relaxed crystal is itself among the listed phases, one from the Materials Project.", "r²SCAN can choose the wrong magnetic order, or give one to a crystal that really has none."], "caution": "Some of these results are doubtful; see the notes after them.", "values": {"formation_energy_eV_per_atom": -1.294, "energy_above_hull_meV_per_atom": 55, "cohesive_energy_eV_per_atom": 4.24, "band_gap_eV": 0.23, "gap_is_direct": false, "least_direct_gap_eV": 0.46, "density_g_per_cm3": 3.51, "volume_Å3_per_atom": 21.31, "magnetic_order": "antiferromagnetic", "kind_of_order_is_decided_in_this_method": true, "net_moment_μB_per_formula_unit": 0.0, "dimensions_of_bonding": 3, "is_polar": false, "nearest_neighbours_Å": {"Mg–S": 2.44, "Ti–S": 2.51, "In–S": 2.6}, "neighbours": {"Mg": "4 S (2 at 2.44 and 2 at 2.46 Å) [MgS₄ tetrahedron, angles 101 to 112°]", "In": "6 S (4 at 2.60 and 2 at 2.66 Å) [InS₆ octahedron, angles 84 to 96°]", "Ti": "6 S (2 at 2.51 and 4 at 2.52 Å) [TiS₆ octahedron, angles 87 to 93°]", "S1": "1 Mg at 2.46 Å, 2 Ti at 2.52 Å and 1 In at 2.66 Å", "S2": "1 Mg at 2.44 Å, 1 Ti at 2.51 Å and 2 In at 2.60 Å"}, "shortest_distances_of_other_pairs_Å": {"Ti–Ti": 3.67, "In–Ti": 3.77, "In–In": 3.77}, "lowest_mixture_of_other_formulas": [{"formula": "MgIn2S4", "space_group": "Fd-3m", "share_of_atoms": 0.5, "formation_energy_eV_per_atom": -1.046, "structure_is_from": "the Materials Project"}, {"formula": "Ti2S3", "space_group": "Cc", "share_of_atoms": 0.357, "formation_energy_eV_per_atom": -1.641, "structure_is_by_analogy": true}, {"formula": "MgS", "space_group": "Fm-3m", "share_of_atoms": 0.143, "formation_energy_eV_per_atom": -1.677, "structure_is_from": "the Materials Project"}], "energy_above_that_mixture_meV_per_atom": 55}, "structure": {"cell": {"a": 7.332, "b": 7.536, "c": 10.797}, "sites": [["Mg", "4e", 0, 0.25, 0.6259], ["In", "4a", 0, 0, 0], ["Ti", "4c", 0.25, 0.25, 0.25], ["S", "8h", 0, 0.0204, 0.2463], ["S", "8i", 0.2427, 0.25, 0.0171]], "relaxed_in": "r²SCAN", "before_relaxation": {"source": "a calculated one from the Materials Project", "space_group": "Imma", "cell": {"a": 7.364, "b": 7.623, "c": 10.807}, "sites": [["Mg", "4e", 0, 0.25, 0.6264], ["In", "4a", 0, 0, 0], ["Ti", "4c", 0.25, 0.25, 0.25], ["S", "8h", 0, 0.0235, 0.248], ["S", "8i", 0.244, 0.25, 0.0197]]}}, "notes_on_the_results": {"notes": ["Through its 4 S, Mg shares corners with 6 In and 6 Ti. Through its 6 S, In shares edges with 2 In and 4 Ti, and corners with 6 Mg. Through its 6 S, Ti shares edges with 4 In and 2 Ti, and corners with 6 Mg.", "The formation energy is relative to hcp Mg, tetragonal In, ω-Ti (lower in r²SCAN than its usual form) and orthorhombic S₈.", "The band gap is indirect, from a point near k = (0.11, 0.21, 0.97) to Γ. The least direct gap lies at a point near k = (0, 0.22, 1). Here k is in the reciprocal axes of the conventional cell.", "Calculated moments can open a gap as narrow as this crystal's in one that is really a metal, as r²SCAN's do in TaSe₂, though a real gap may also be wider."]}, "run_times": {"relaxation_and_ground_state": ["The learned potential PET-MAD, first guess at the structure, which DFT may not use (14 atoms): 13 s on 4 vCPUs (Intel Xeon).", "r²SCAN single point, 2 runs (14 atoms): 11 s (144 k-points, light settings) and 21 s (45 k-points, spin-polarised) on 4 vCPUs (AMD EPYC).", "r²SCAN single point, 10 runs (spin-polarised): from 8 s (14 atoms, 144 k-points, light settings) to 32 s (28 atoms, 72 k-points, light settings) on 16 vCPUs (AMD EPYC), summing to 2.8 min.", "r²SCAN relaxation (14 atoms, 128 k-points, spin-polarised, 6 steps): 17 s on 16 vCPUs (AMD EPYC).", "r²SCAN single point with band energies, 3 runs (14 atoms, 5×5×5 k-mesh, spin-polarised): from 14 s (bands at 32 k-points) to 21 s (bands at 113 k-points) on 16 vCPUs (AMD EPYC), summing to 50 s.", "Together these used 65 vCPU-minutes."]}}